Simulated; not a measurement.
{"formula": "Zn(NH3)CO3", "space_group": "Pna2_1", "property": "Pockels effect", "method": {"name": "r²SCAN perturbation theory for χ⁽²⁾, the Raman tensors and the Born charges, and r²SCAN+rVV10 finite displacements for the vibrations at Γ, in a clamped cell at 0 K and at low optical frequency", "program": "The DFT code, with our own scripts for combining those by Veithen, Gonze and Ghosez's formula", "known_error": "In our tests on ten bulk crystals with gaps over 1.5 eV in r²SCAN, a main entry was typically 16% from the measured one and 0.6 to 1.3 times it, but three or four times off against films of AlN and GaN, and other entries were rougher."}, "notes": ["r is in Voigt's notation, with x, y and z along a, b and c. Symmetry gives the entries that aren't listed, and all change sign in the inverted crystal.", "Each largest value is over all polarisations of the light and directions of the field. The field's sense, which isn't given, is the one that makes r positive, and its parts' signs follow that.", "A field E changes the refractive index n by −n³rE/2.", "The groups that contain hydrogen are held in one orientation here. In a real crystal such groups often turn or are disordered, which can average their share of the effect away.", "r²SCAN can make the gap of an oxide of Zn far too narrow and the electrons' response too large, as in our tests it made ZnO's d₃₃ three times what Zu et al. (arXiv:2304.14532) measured.", "The remaining notes are on the crystal's structure and ground state.", "The gap in r²SCAN+rVV10 is typically 20 to 30% too narrow, by our tests."], "caution": "The crystal's structure or ground state is in some doubt; see the notes after the results.", "values": {"largest_r_pm_per_V": 2.55, "largest_n3r_pm_per_V": 9.35, "largest_n3r_over_the_permittivity_along_the_field_pm_per_V": 1.88, "of_the_largest_r": {"light_polarised": "at θ = 41° from z and φ = 90° from x", "field": "at θ = 54° from z and φ = 90° from x", "electrons_part_pm_per_V": 0.58, "ions_part_pm_per_V": 1.97, "clamped_permittivity_along_the_field": 5.01, "vibrations_that_give_most": [{"frequency_cm-1": 121, "part_pm_per_V": 0.92, "kinetic_energy": "74% on O"}, {"frequency_cm-1": 187, "part_pm_per_V": 0.39, "kinetic_energy": "44% on N, 30% on O and 15% on H"}, {"frequency_cm-1": 122, "part_pm_per_V": 0.34, "kinetic_energy": "78% on O and 12% on Zn"}]}, "r_pm_per_V": {"r42": -2.09, "r33": -1.87, "r23": -0.98, "r13": 0.47, "r51": -0.03}, "electrons_parts_pm_per_V": {"r42": -0.48, "r33": -0.26, "r23": -0.44, "r13": 0.33, "r51": 0.37}, "ions_parts_pm_per_V": {"r42": -1.61, "r33": -1.61, "r23": -0.55, "r13": 0.13, "r51": -0.4}, "refractive_indices_for_light_polarised": {"along a": 1.601, "along b": 1.582, "along c": 1.513}}, "structure": {"cell": {"a": 9.197, "b": 7.543, "c": 5.256}, "sites": [["Zn", "4a", 0.1425, 0.1826, 0], ["C", "4a", 0.122, 0.8617, 0.2579], ["O", "4a", -0.0148, 0.8935, 0.2242], ["O", "4a", 0.1606, 0.7189, 0.3733], ["O", "4a", 0.2181, 0.9688, 0.1746], ["N", "4a", 0.0606, 0.3456, 0.2606], ["H", "4a", 0.0447, 0.6303, 0.7114], ["H", "4a", 0.0611, 0.2818, 0.4321], ["H", "4a", 0.1099, 0.4656, 0.2863]], "relaxed_in": "r²SCAN+rVV10", "starting_structure": "a calculated one from the Materials Project"}, "ground_state": {"method": "r²SCAN+rVV10", "program": "dft", "energy_above_hull_meV_per_atom": 3, "magnetic_order": "none"}, "notes_on_the_results": {"notes": ["The electrons' response keeps r²SCAN's own gap, which is about 4.4 eV on its k-mesh, though a mesh can miss the band edges. The cell is clamped, as above its acoustic resonances, so the part that a piezoelectric strain adds is left out.", "The product n³r is largest for about the same light and field as r.", "The ratio of n³r to the clamped permittivity along the field is largest for about the same light and field as r.", "The remaining notes are on the crystal's structure and ground state.", "The crystal's relaxation moved far from the starting structure."]}, "run_times": {"this_property": ["r²SCAN DFPT Raman tensors and χ⁽²⁾ with their ground state (36 atoms, 12 k-points, 45-point k-mesh for the density and further k-points of its own for the field's response): 84 s on 16 vCPUs (Intel Xeon).", "r²SCAN+rVV10 finite-difference Γ-point phonons with their ground state (36 atoms, 45 k-points): 9.4 min on 16 vCPUs (Intel Xeon).", "r²SCAN DFPT permittivity and Born charges with their ground state (36 atoms, 45 k-points, further k-points of its own for the field's response): 19 s on 16 vCPUs (Intel Xeon).", "Together these used 3.0 vCPU-hours."]}}